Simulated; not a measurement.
{"formula": "Sr2Pd3AlSn4", "space_group": "P-4m2", "property": "relaxed structure and formation energy", "method": {"name": "r²SCAN", "program": "dft", "known_error": "On alloys and other crystals with few anions or none in our tests, it missed measured formation enthalpies by 0.05 eV per atom and volumes by 1.5% on average. Its competing phases and elements may have used any of our builds. Put on one zero, their energies agreed within 0.13 meV per atom in nine of ten, but about one magnetic run in fifty ended in another state."}, "notes": ["A learned potential took the relaxation's first steps, and DFT finished it. No distortion of lower symmetry was looked for, except any that an order of spins or orbitals brings, so the crystal may be unstable against one.", "The values with spin–orbit coupling rest on a further run, with no atom moved. All the others leave it out.", "The hull is built from a list of measured and predicted phases of these elements, in the same method. Most of those were relaxed by a learned potential and then loosely by DFT, which in a few left the potential's cell as it was.", "In our tests the cohesive energies of 22 transition metals missed by 0.4 eV per atom on average, and a compound carries its elements' errors in proportion.", "The states at the Fermi level are averaged over about 0.1 eV.", "A label such as Pd1 counts that element's sites, in the structure's order.", "The formation energy is relative to fcc Sr (ferromagnetic in r²SCAN, unlike the real metal; the moments lower that metal by about 8 meV per Sr atom), fcc Pd (ferromagnetic in r²SCAN, unlike the real metal; the moments lower that metal by about 10 meV per Pd atom), fcc Al and grey Sn.", "Our list of phases has no other structure of this formula, so none was compared.", "r²SCAN puts grey tin, the reference for Sn, about 0.1 eV per atom too far below white tin, the metal (against the real difference in Mehl et al., arXiv:2010.07168). So a metal's formation energy can be about 0.1 eV too high for each Sn atom, as our fit to measured intermetallics also finds, with a wide scatter. That changes its energy above the hull only where elemental Sn is a competing phase."], "values": {"formation_energy_eV_per_atom": -0.669, "energy_above_hull_meV_per_atom": 89, "cohesive_energy_eV_per_atom": 3.92, "band_gap_eV": 0.0, "states_at_fermi_level_per_eV_per_atom": 0.4, "unenhanced_sommerfeld_coefficient_mJ_per_K2_per_mol_of_atoms": 0.95, "density_g_per_cm3": 7.05, "volume_Å3_per_atom": 23.46, "magnetic_order": "none", "formation_energy_with_spin_orbit_eV_per_atom": -0.666, "band_gap_with_spin_orbit_eV": 0.0, "states_at_fermi_level_with_spin_orbit_per_eV_per_atom": 0.4, "dimensions_of_bonding": 3, "is_polar": false, "nearest_neighbours_Å": {"Pd–Sn": 2.67, "Al–Sn": 2.76, "Sr–Sn": 3.45}, "neighbours": {"Sr": "8 Sn (4 at 3.45 and 4 at 3.64 Å), 6 Pd (4 at 3.47 and 2 at 3.67 Å) and 2 Al at 3.67 Å", "Pd1": "4 Sn at 2.76 Å, 4 Al at 3.20 Å and 4 Sr at 3.67 Å", "Pd2": "5 Sn (1 at 2.67 and 4 at 2.71 Å) and 4 Sr at 3.47 Å", "Al": "4 Sn at 2.76 Å, 4 Pd at 3.20 Å and 4 Sr at 3.67 Å", "Sn1 and Sn2": "4 Pd at 2.71 Å, 4 Sn at 3.20 Å and 4 Sr at 3.64 Å [distorted cuboctahedron]", "Sn3": "3 Pd (1 at 2.67 and 2 at 2.76 Å), 2 Al at 2.76 Å and 4 Sr at 3.45 Å"}, "lowest_mixture_of_other_formulas": [{"formula": "SrPdSn2", "space_group": "Cmcm", "share_of_atoms": 0.8, "formation_energy_eV_per_atom": -0.716, "structure_is_by_analogy": true}, {"formula": "PdAl", "space_group": "P2_13", "share_of_atoms": 0.2, "formation_energy_eV_per_atom": -0.926, "structure_is_from": "the Materials Project"}], "energy_above_that_mixture_meV_per_atom": 89}, "structure": {"cell": {"a": 4.519, "c": 11.488}, "sites": [["Sr", "2g", 0, 0.5, 0.2513], ["Pd", "1a", 0, 0, 0], ["Pd", "2g", 0, 0.5, 0.6301], ["Al", "1b", 0.5, 0.5, 0], ["Sn", "1c", 0.5, 0.5, 0.5], ["Sn", "1d", 0, 0, 0.5], ["Sn", "2g", 0, 0.5, 0.8626]], "relaxed_in": "r²SCAN", "before_relaxation": {"source": "a calculated one from the Alexandria database", "space_group": "P-4m2", "cell": {"a": 4.543, "c": 11.597}, "sites": [["Sr", "2g", 0, 0.5, 0.2501], ["Pd", "1a", 0, 0, 0], ["Pd", "2g", 0, 0.5, 0.6318], ["Al", "1b", 0.5, 0.5, 0], ["Sn", "1c", 0.5, 0.5, 0.5], ["Sn", "1d", 0, 0, 0.5], ["Sn", "2g", 0, 0.5, 0.8625]]}}, "notes_on_the_results": {"notes": ["No lower state came from starting with parallel spins."]}, "run_times": {"relaxation_and_ground_state": ["The learned potential PET-MAD, first guess at the structure, which DFT may not use (10 atoms): 12 s on 4 vCPUs (AMD EPYC).", "r²SCAN single point, 5 runs (10 atoms): from 6 s (128 k-points, light settings) to 25 s (128 k-points, spin-polarised, light settings) on 4 vCPUs, summing to 82 s.", "r²SCAN relaxation, 2 runs (10 atoms): 17 s (192 k-points, 4 steps) and 23 s (384 k-points, 5 steps) on 16 vCPUs (Intel Xeon).", "r²SCAN single point with band energies (10 atoms, 196 k-points, bands at 111 k-points): 35 s on 16 vCPUs (Intel Xeon).", "r²SCAN single point with density of states (10 atoms, 147 k-points, 1,176-point k-mesh for the density of states): 26 s on 16 vCPUs (Intel Xeon).", "r²SCAN+SOC single point with density of states (10 atoms, 147 k-points, 1,176-point k-mesh for the density of states): 1.9 min on 16 vCPUs (Intel Xeon).", "Together these used 63 vCPU-minutes."]}}